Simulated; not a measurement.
{"formula": "PbTiO3", "space_group": "Pm-3m", "property": "refractive index and optical absorption", "method": {"name": "r²SCAN by independent particles, moved to HSE06's gap, without excitons, local fields, phonons or spin–orbit coupling", "program": "dft", "known_error": "In our tests on 54 crystals with direct gaps over 1.2 eV, it missed the refractive index measured below the gap by 3% on average, while Abbe numbers were about a quarter too high, and absorption near the edge was often only half the measured."}, "notes": ["If p, d or f levels of Pb form a band edge, spin–orbit coupling mixes them, which can brighten a weak or forbidden transition, though not one that parity forbids.", "The onsets share the error of HSE06's gap. In our tests on 25 oxides of early transition metals to which it gave 2 to 4 eV, HSE06 missed the measured gap, mostly an edge of absorption, by 0.4 eV on average, and was usually too wide.", "The remaining notes are on the crystal's structure and ground state.", "A real form can lie above another if it is made at high pressure or temperature. DFT can also misrank two forms, as r²SCAN puts rutile above anatase, and hcp Co above bcc.", "The gap in r²SCAN is typically 20 to 30% too narrow, by our tests."], "caution": "Some of these results are doubtful; see the notes after them.", "values": {"refractive_index_at_long_wavelengths": 2.61, "electronic_permittivity": 6.81, "refractive_index_at_589_nm": 2.75, "abbe_number": null, "onset_of_direct_absorption_at_1_per_μm_eV": 3.42, "onset_above_band_gap_eV": 0.68, "onset_of_direct_absorption_at_10_per_μm_eV": 3.87, "direct_absorption_at_589_nm_per_μm": 0, "efficiency_of_an_ideal_solar_cell_0.5_μm_thick_by_direct_absorption_percent": 2.0}, "measured": ["Measured on PbTiO3 (P4mm): electronic permittivity 6.25.", "Measured on PbTiO3 (P4mm): electronic permittivity 7 (300 K).", "Measured on PbTiO3 (P4mm): refractive index 2.668 (ceramic, at 633 nm).", "Measured on PbTiO3 (tetragonal, P4mm): refractive index 2.75 (at 589 nm)."], "structure": {"cell": {"a": 3.935}, "sites": [["Pb", "1a", 0, 0, 0], ["Ti", "1b", 0.5, 0.5, 0.5], ["O", "3c", 0, 0.5, 0.5]], "relaxed_in": "r²SCAN", "starting_structure": "a measured one from the Crystallography Open Database"}, "ground_state": {"method": "r²SCAN", "program": "dft", "energy_above_hull_meV_per_atom": 30, "magnetic_order": "none"}, "notes_on_the_results": {"notes": ["Every transition is moved up by 0.82 eV, which makes the least direct gap 2.75 eV, as in HSE06. That is also its band gap, to within 0.02 eV.", "The transition across r²SCAN's least direct gap, at X, is forbidden or nearly so: its Kane energy 2|p|²/m is under 0.01 eV. The first transition at that point whose mean Kane energy is 1 eV or more lies 1.11 eV higher.", "Direct absorption that is under 1 per μm, but can still matter in a thick piece, begins at the least direct gap of 2.75 eV.", "Up to 10 eV, the mean ε₂, smoothed, has peaks of 12 at 5.1 eV, 9.5 at 6.7 eV, 10 at 7.8 eV and 9.0 at 8.8 eV.", "The index rises by 0.1185 from 656 to 486 nm, for an Abbe number of 14.8, which doesn't count, since the crystal absorbs at or near those wavelengths.", "Sunlight (AM1.5G) offers 3.7 mA/cm² above the band gap of 2.73 eV, of which a film 500 nm thick on a mirror, with no reflection at its front, absorbs 0.9. With only the radiative loss of a perfect absorber with that gap, a film's efficiency would be 2.0%.", "The remaining notes are on the crystal's structure and ground state.", "The crystal lies 30 meV per atom above another structure of this formula, a measured one (COD 2107521) in space group P4mm."]}, "run_times": {"this_property": ["HSE06 single point (5 atoms, 128 k-points): 4 s on 16 vCPUs (AMD EPYC).", "r²SCAN single point with independent-particle optics, 2 runs (5 atoms, 256 k-points): 5 s (1 k-point for the optics, 13 empty bands) and 11 s (20 empty bands) on 4 vCPUs (AMD EPYC).", "Together these used 2.1 vCPU-minutes."]}}